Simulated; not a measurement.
{"formula": "RhIn", "space_group": "Pm-3m", "property": "lattice thermal conductivity", "of": {"temperature_K": 600}, "method": {"name": "the phonons' Boltzmann equation with three-phonon, four-phonon and isotope scattering but none by electrons, and wave-like tunnelling between branches, on forces from r²SCAN", "program": "The DFT code, phono3py 4.13 and FourPhonon 1.3, with our own scripts for the force constants", "known_error": "In our test on six metals, against the lattice's part in published calculations that have the electrons' scattering, three came within 15% and three were about 2 to 4 times too high, and four carbides and nitrides that we checked for their high values were 4 to 9 times too high."}, "notes": ["The conductivity is a mean over directions, for the perfect lattice as it is at 0 K, whether or not that survives to this temperature.", "The force constants were fitted to the forces in 72 randomly displaced supercells, without the long-range forces of Born charges, which need a gap.", "In r²SCAN the crystal has no gap, or one of under 0.1 eV. Heat that electrons carry, which is most of a good metal's, is left out, and so is their scattering of phonons. In our test, InAs, InSb and black phosphorus, whose calculated gaps are under 0.1 eV, came within 13% of their measured conductivities. Cu, TiC and θ-TaN came within 15% of the lattice's part in published calculations that have that scattering, but W was 4 times as high. Al was about 2 to 3.5 times as high as published even without it.", "The strongest bonds set the cubic forces' share, which says little of a loosely held atom.", "The carriers' medians are weighted by the heat that each mode carries, and that of the free path needn't be the product of the other two. These medians follow whichever modes still carry the heat, so more scattering can raise them.", "Branches are counted from the lowest at each wavevector.", "The phonons' mesh has 9,261 wavevectors, and a listed mode's share of the heat is that of all its equivalent wavevectors together. The modes nearest Γ also stand for the longer waves that the mesh misses, so their shares, and those of the lowest frequencies, depend on the mesh. The four-phonon rates are sampled at random, so the lifetime and share of a mode that is scattered mostly that way can be far off.", "Tunnelling between branches is in the conductivity, and is left out of the shares of the heat and of the medians. Tunnelling isn't calculated again for any figure in grains, with one isotope or without four-phonon scattering.", "The grains' walls are taken to scatter every phonon.", "The heat capacity and the diffusivity too are the vibrations' alone.", "The supercells' electrons are smeared by 0.2 eV, which weakens any anomaly that comes from the Fermi surface.", "Wavevectors q are in the reciprocal axes of the conventional cell."], "values": {"conductivity_W_per_m_K": 4.1, "isotopically_pure_conductivity_W_per_m_K": 4.1, "conductivity_in_100_nm_grains_W_per_m_K": 3.5, "lattice_thermal_diffusivity_mm2_per_s": 1.6, "isochoric_heat_capacity_MJ_per_m3_K": 2.49, "heat_carriers": {"median_free_path_nm": 4.6, "median_speed_km_per_s": 2.0, "median_lifetime_ps": 2.2, "percent_of_heat_capacity_that_carries_half_the_heat": 7.4}, "frequency_below_which_heat_is_carried_cm-1": {"50%": 95, "90%": 155}, "percent_of_heat_by_frequency_cm-1": {"0 to 20": 4, "20 to 40": 14, "40 to 60": 13, "60 to 80": 9, "80 to 100": 13, "100 to 120": 16, "120 to 140": 14, "140 to 160": 8, "160 to 180": 6, "over 180": 2}, "percent_of_heat_by_branch": {"1": 28, "2": 18, "3": 34, "4": 12, "5": 8, "6": 0}, "modes_that_carry_the_most_heat": [{"branch": 3, "at": "q = (1/21, 0, 0)", "equivalent_wavevectors": 6, "frequency_cm-1": 20, "speed_km_per_s": 4.1, "lifetime_ps": 80, "percent_of_heat": 5.2}, {"branch": 3, "at": "q = (1/21, 1/21, 0)", "equivalent_wavevectors": 12, "frequency_cm-1": 34, "speed_km_per_s": 4.8, "lifetime_ps": 17, "percent_of_heat": 2.6}, {"branch": 1, "at": "q = (2/21, 1/21, 0)", "equivalent_wavevectors": 24, "frequency_cm-1": 19, "speed_km_per_s": 3.6, "lifetime_ps": 12, "percent_of_heat": 1.6}, {"branch": 3, "at": "q = (2/21, 1/21, 0)", "equivalent_wavevectors": 24, "frequency_cm-1": 51, "speed_km_per_s": 4.6, "lifetime_ps": 7.1, "percent_of_heat": 1.6}, {"branch": 3, "at": "q = (2/21, 0, 0)", "equivalent_wavevectors": 6, "frequency_cm-1": 41, "speed_km_per_s": 4.2, "lifetime_ps": 20, "percent_of_heat": 1.0}, {"branch": 3, "at": "q = (2/21, 1/21, 1/21)", "equivalent_wavevectors": 24, "frequency_cm-1": 58, "speed_km_per_s": 4.6, "lifetime_ps": 4.3, "percent_of_heat": 0.9}, {"branch": 1, "at": "q = (1/7, 2/21, 1/21)", "equivalent_wavevectors": 48, "frequency_cm-1": 32, "speed_km_per_s": 2.7, "lifetime_ps": 6.2, "percent_of_heat": 0.9}, {"branch": 3, "at": "q = (1/21, 1/21, 1/21)", "equivalent_wavevectors": 8, "frequency_cm-1": 43, "speed_km_per_s": 4.9, "lifetime_ps": 9.5, "percent_of_heat": 0.9}], "heat_capacity_weighted_anharmonic_linewidth_percent_of_frequency": 3.3, "cubic_forces_at_classical_thermal_displacements_percent_of_harmonic": 26, "four_phonon_percent_of_heat_carrying_phonons_scattering": 23, "tunnelling_percent_of_conductivity": 3}, "structure": {"cell": {"a": 3.204}, "sites": [["Rh", "1a", 0, 0, 0], ["In", "1b", 0.5, 0.5, 0.5]], "relaxed_in": "r²SCAN", "starting_structure": "a measured one from the Crystallography Open Database"}, "ground_state": {"method": "r²SCAN", "program": "dft", "energy_above_hull_meV_per_atom": 0, "magnetic_order": "none"}, "notes_on_the_results": {"notes": ["The conductivity would be 50% higher without four-phonon scattering, and 7% lower in the relaxation-time approximation. The rise without four-phonon scattering is more than those collisions' share suggests, partly since it rests on modes with little other scattering, which are sampled coarsely.", "Our own correction for the longest sound waves, which phono3py's mesh samples poorly, gives 5% of the conductivity.", "A separate calculation of its harmonic spectrum, by frozen waves, found no imaginary mode at its own wavevectors."]}, "run_times": {"this_property": ["Drawing of randomly displaced supercells: 1 s on 4 vCPUs (Intel Xeon).", "r²SCAN single point, 74 runs: from 10 s (18 atoms, 60 k-points) to 2.1 min (30 atoms, 100 k-points) on 16 vCPUs, summing to 33 min.", "r²SCAN single point, 2 runs (16 atoms, 72 k-points): 22 to 48 s each on 4 vCPUs.", "phono3py and FourPhonon, phonon Boltzmann transport with three-phonon scattering and randomly sampled four-phonon processes, after a fit of force constants to given forces (2 atoms, 9,261 three-phonon q-points): 2.8 min on 16 vCPUs (AMD EPYC).", "Together these used 9.7 vCPU-hours."]}}